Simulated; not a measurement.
{"formula": "C14H24Cl12MnN8Nb6", "space_group": "Fm-3m", "property": "band gap", "method": {"name": "HSE06, without phonons or spin–orbit coupling", "program": "dft", "known_error": "In our tests on 44 magnetic insulators of 3d metals, HSE06 missed the measured gap, mostly an edge of absorption, by 0.7 eV on average, and was usually too wide."}, "notes": ["The least direct gap is taken within one spin.", "The remaining notes are on the crystal's structure and ground state.", "r²SCAN+rVV10 can choose the wrong magnetic order, or give one to a crystal that really has none."], "caution": "The crystal's structure or ground state is in some doubt; see the notes after the results.", "values": {"band_gap_eV": 1.61, "gap_type": "indirect", "valence_top_at": "W", "conduction_bottom_at": "L", "least_direct_gap_eV": 1.65, "least_direct_gap_at": "L"}, "structure": {"cell": {"a": 15.365}, "sites": [["Mn", "4a", 0, 0, 0], ["Nb", "24e", 0.3654, 0, 0], ["C", "24e", 0.219, 0, 0], ["C", "32f", 0.1938, 0.1938, 0.1938], ["N", "8c", 0.25, 0.25, 0.25], ["N", "24e", 0.1435, 0, 0], ["H", "96k", 0.1533, 0.1533, 0.2355], ["Cl", "48i", 0.5, 0.1593, 0.1593]], "relaxed_in": "r²SCAN+rVV10", "starting_structure": "a measured one from the Crystallography Open Database"}, "ground_state": {"method": "r²SCAN+rVV10", "program": "dft", "energy_above_hull_meV_per_atom": 258, "band_gap_eV": 0.92, "magnetic_order": "ferromagnetic", "kind_of_order_is_decided_in_this_method": false}, "notes_on_the_results": {"notes": ["At their nearest, the two edges' k-points lie 0.29 Å⁻¹ apart.", "Both edges belong to the minority spin.", "The remaining notes are on the crystal's structure and ground state.", "The magnetic order is undecided, since the lowest states are too close to rank with confidence. The spins lie 10.9 Å or more apart and hardly couple, so they would be paramagnetic at all but the lowest temperatures."]}, "run_times": {"this_property": ["HSE06 single point with band energies (65 atoms, 2×2×2 k-mesh, bands at 1 k-point, spin-polarised): 38 s on 32 vCPUs (AMD EPYC)."]}}